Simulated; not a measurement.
{"formula": "Mg3Al14O24", "space_group": "Cm", "property": "point defect", "of": {"defect": "interstitial Al"}, "method": {"name": "HSE06 supercell at one k-point, with the atoms held where r²SCAN left them after a search in PBEsol, and corrected for its size", "program": "VASP 6.6.1, with our DFT code for the band gap and the permittivities, and pydefect 0.10.1 for the correction", "known_error": "This sort of defect wasn't checked systematically, but donors' levels deeper than 0.1 eV were 0.3 eV from measured ones on average, and anion vacancies' 0.5 eV."}, "notes": ["Charges from +3 to +1 were calculated, in a supercell of 82 atoms whose images lie 9.7 Å apart. There, at one mean-value k-point, away from Γ, VASP relaxed seven defect structures with PBEsol, and then, with r²SCAN, the best at each charge that the defect held. A relaxation stops, often at its first step in the second functional, once it is predicted to gain under 4 meV more in the first or 8 meV in the second, and that gain is counted. One that runs out of steps may have up to 50 meV left. The size correction (after Kumagai and Oba) uses a static permittivity of 8.1 to 8.6 by axis.", "Each charge's spin was chosen at a k-point that splits degenerate levels, and in PBEsol unless another came close there, so a higher one may be the true one. Only its likeliest places were calculated, so a lower one may have been missed. Only the nearest neighbours are listed, so longer bonds may be left out.", "The remaining notes are on the crystal's structure and ground state.", "The gap in r²SCAN is typically 20 to 30% too narrow, by our tests."], "caution": "Some of these results are doubtful; see the notes after them.", "values": {"host_band_gap_eV": 6.43, "stable_charges": [3, 2, 1, 0], "further_charges_may_be_stable": true, "transition_levels": [{"charges": "+3/+2", "above_valence_band_eV": null, "below_conduction_band_eV": null}, {"charges": "+2/+1", "above_valence_band_eV": null, "below_conduction_band_eV": null}, {"charges": "+1/0", "above_valence_band_eV": null, "below_conduction_band_eV": null}]}, "structure": {"cell": {"a": 18.573, "b": 5.679, "c": 8.019, "beta": 114.62}, "sites": [["Mg", "2a", 0, 0, 0], ["Mg", "2a", 0.1724, 0, 0.4174], ["Mg", "2a", 0.5067, 0, 0.755], ["Al", "2a", 0.0913, 0, 0.7106], ["Al", "2a", 0.3333, 0, 0.3383], ["Al", "2a", 0.4166, 0, 0.0467], ["Al", "2a", 0.588, 0, 0.2076], ["Al", "2a", 0.668, 0, 0.672], ["Al", "2a", 0.752, 0, 0.3736], ["Al", "2a", 0.8396, 0, 0.0851], ["Al", "2a", 0.9195, 0, 0.5448], ["Al", "4b", 0.004, 0.2481, 0.3804], ["Al", "4b", 0.1732, 0.2453, 0.0374], ["Al", "4b", 0.3337, 0.242, 0.7231], ["O", "2a", 0.0773, 0, 0.462], ["O", "2a", 0.0963, 0, 0.953], ["O", "2a", 0.2467, 0, 0.1356], ["O", "2a", 0.2669, 0, 0.6333], ["O", "2a", 0.4134, 0, 0.8079], ["O", "2a", 0.4235, 0, 0.2989], ["O", "2a", 0.5816, 0, 0.4526], ["O", "2a", 0.5979, 0, 0.9872], ["O", "2a", 0.7517, 0, 0.1263], ["O", "2a", 0.7557, 0, 0.6238], ["O", "2a", 0.9064, 0, 0.7604], ["O", "2a", 0.9242, 0, 0.3048], ["O", "4b", 0.0005, 0.2216, 0.608], ["O", "4b", 0.0052, 0.2798, 0.151], ["O", "4b", 0.1614, 0.2519, 0.7937], ["O", "4b", 0.1711, 0.2807, 0.279], ["O", "4b", 0.3358, 0.2706, 0.4615], ["O", "4b", 0.3471, 0.2528, 0.9654]], "relaxed_in": "r²SCAN", "starting_structure": "a calculated one from the Materials Project"}, "ground_state": {"method": "r²SCAN", "program": "our DFT code", "energy_above_hull_meV_per_atom": 21, "magnetic_order": "none"}, "notes_on_the_results": {"notes": ["VASP then ran HSE06 on three of the defect's structures and on the perfect cell, with the atoms held. Those are the states that were stable in r²SCAN or might become so, and the hybrid hasn't tested any other charge. The valence-band top is the perfect cell's highest level, moved by r²SCAN's step from its k-point to the true top, and the gap of 6.4 eV is HSE06's by our DFT code.", "A carrier is widely spread in the hybrid. In so small a cell its exchange with itself and the size correction then make its level too deep, so that isn't settled.", "As the Fermi level rises through the gap, the defect's charge goes from +3 to +2, then +1, then 0. (+3/+2) isn't settled, and came out 5.90 eV above the valence-band top and 0.53 eV below the conduction-band bottom. (+2/+1) isn't settled, and came out 6.24 eV above the valence-band top and 0.19 eV below the conduction-band bottom. (+1/0) is shallow: no supercell had that charge, and a hydrogen-like model with a calculated band mass of 0.4 free-electron masses binds it by roughly 0.078 eV. No negative state was found to be stable in the gap.", "Counting from the valence-band top, the study from r²SCAN's energies, in the same gap, has (+3/+2) not settled; (+2/+1) not settled; (+1/0) shallow, about 0.078 eV from the conduction-band bottom by a hydrogen-like model. Not all of that study's levels are settled.", "At a charge of +3, it has 6 O at 1.86 to 1.93 Å. At a charge of +2, with one unpaired electron, it has 6 O at 1.87 to 1.94 Å. At a charge of +1, it has 6 O at 1.87 to 1.94 Å.", "At a charge of +2 and +1 a carrier has a wide orbital, which in so small a cell gains up to 0.17 eV too much by exchange with itself, so it may be bound that much less. At a charge of +2 the structure wasn't relaxed in the hybrid, and may spread the electron too far in so polar a crystal, so its level may be deeper.", "No run was made at a charge of 0, so a deeper state there isn't ruled out. No run was made at a negative charge, since the search stops where PBEsol shows no level of the defect's own for more electrons, so such a state isn't ruled out.", "HSE06 often makes so wide a gap too narrow, by a few tenths of an eV or, in the widest, by over 2 eV, so levels may lie further from one edge or both than is given, and one just inside the true gap may be missed."]}, "run_times": {"this_property": ["Our DFT code, r²SCAN single point (41 atoms, 24 k-points): 41 s on 4 vCPUs (Intel Xeon).", "Our DFT code, HSE06 single point (41 atoms, 16 k-points): 83 s on 16 vCPUs (AMD EPYC).", "Our DFT code, r²SCAN single point with band energies (41 atoms, 48 k-points, bands at 4 k-points): 14 s on 16 vCPUs (AMD EPYC).", "Our DFT code, r²SCAN DFPT Γ-point phonons, permittivity and Born charges with their ground state (41 atoms, 24 k-points, further k-points of its own for the field's response): 1.9 min on 16 vCPUs (AMD EPYC).", "pydefect, finite-size charge corrections, 17 runs: 2 to 3 s each on 4 vCPUs (AMD EPYC), summing to 37 s.", "Its runs, timed or not, include those on the perfect crystal, and the semilocal search for the defect's structures."]}}